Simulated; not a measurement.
{"formula": "Sr2MgAg2", "space_group": "C2/m", "property": "electric field gradients and quadrupole couplings", "method": {"name": "r²SCAN", "program": "dft", "known_error": "In our tests on 74 crystals, 83 quadrupole couplings of various elements lay typically 10% from the measured ones, and within 25% four times in five, though small ones can be far off."}, "notes": ["The gradients are for atoms at rest. Vzz is the tensor's principal value of largest size. A coupling is the size of eQVzz/h, for the isotope's tabulated quadrupole moment Q (Stone, IAEA, INDC(NDS)-0833, 2021). A site's number counts its element's sites in the structure's order."], "caution": "Some of these results are doubtful; see the notes after them.", "structure": {"cell": {"a": 12.765, "b": 4.606, "c": 11.632, "beta": 119.09}, "sites": [["Sr", "4i", 0.0085, 0, 0.1764], ["Sr", "4i", 0.1841, 0, 0.6109], ["Mg", "4i", 0.2752, 0, 0.1194], ["Ag", "4i", 0.3708, 0, 0.9404], ["Ag", "4i", 0.4956, 0, 0.6197]], "relaxed_in": "r²SCAN", "starting_structure": "a calculated one from the Alexandria database"}, "values": {"sites": {"Sr1": {"Vzz_1e21_V_per_m2": 3.38, "asymmetry": 0.49, "isotope": "87Sr", "quadrupole_coupling_size_MHz": 25.0, "highest_NQR_line_MHz": 4.08}, "Sr2": {"Vzz_1e21_V_per_m2": 1.96, "asymmetry": 0.54, "isotope": "87Sr", "quadrupole_coupling_size_MHz": 14.5, "highest_NQR_line_MHz": 2.36}, "Mg": {"Vzz_1e21_V_per_m2": 0.21, "asymmetry": 0.78, "Vzz_axis": "at 72° to its shortest bond (to Ag)", "isotope": "25Mg", "quadrupole_coupling_size_MHz": 1.02, "highest_NQR_line_MHz": 0.281}, "Ag1": {"Vzz_1e21_V_per_m2": -6.02, "asymmetry": 0.64}, "Ag2": {"Vzz_1e21_V_per_m2": 5.71, "asymmetry": 0.69}}}, "ground_state": {"method": "r²SCAN", "program": "dft", "energy_above_hull_meV_per_atom": 14, "magnetic_order": "none"}, "notes_on_the_results": {"notes": ["At Sr1, Sr2, Ag1 and Ag2, a coarser mesh of k-points may change the gradient by up to a quarter, or by 0.04 × 10²¹ V/m² where it is small."]}, "run_times": {"this_property": ["r²SCAN single point with electric field gradients, 2 runs (10 atoms): 23 s (675 k-points) and 39 s (1,512 k-points) on 16 vCPUs (AMD EPYC)."]}}